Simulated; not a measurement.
{"series": "desorption of a group V dimer, as the strain changes (reaction: 2 As (top layer) → As₂(g) + a dimer vacancy; crystal: Si; face: (001)-2×1; cover of the other sites: none; top layers: one whole layer of the element that leaves; at the two atoms of one dimer (bare As and bare As))", "what_changes": "the strain", "about": "These values are gathered from the members' own records, and the series may have further members that aren't given here. A pair of members is compared in the methods that have both. The methods disagree on it if two put it in opposite orders, each by more than any stated margin, and it's otherwise too close to tell if one is within that margin. Signs are counted likewise. A percentage is null where the mean size is within the margin. Agreement between methods doesn't show that they're right.", "quantities": [{"quantity": "the largest rise on the whole way from the reactants to the products, any desorption included, in eV", "methods_and_checks": ["Plane-wave PAW DFT on slabs in the DFT code, with no zero-point terms. A learned potential proposed the structures, r²SCAN+rVV10 converged them, and any other method is a single point on those. This sort of step hasn't been checked against measurements. Where 17 of our saddles' energies from the gas were set against experiments, mostly for small molecules on silicon and metals, r²SCAN+rVV10 was off by 0.38 eV on average (70% of their mean size), and too low in 16. On the same structures the error was 0.30 eV (55%) in rev-vdW-DF2, 0.28 eV (51%) in RPBE. RPBE has no dispersion term, so can put a state that dispersion binds, as it does a large adsorbed molecule, far too high. The methods' agreement is therefore also counted without it."], "members": [{"member": "strained by −3.0% in its plane", "note": "No path was found."}, {"member": "none", "note": "No saddle was found. Its own record lists a doubt.", "r²SCAN+rVV10": 6.53, "HSE06-D3(BJ)": 6.96, "rev-vdW-DF2": 6.16, "RPBE": 5.42}, {"member": "strained by +3.0% in its plane", "note": "No saddle was found. Its own record lists a doubt.", "r²SCAN+rVV10": 6.16, "HSE06-D3(BJ)": 6.55, "rev-vdW-DF2": 6.02, "RPBE": 5.26}], "agreement": {"margin": 0.03, "all methods but RPBE": {"on_each_member's_sign": {"agree": 2, "disagree": 0}, "on_each_pair's_order": {"agree": 1, "disagree": 0}}, "all methods": {"on_each_member's_sign": {"agree": 2, "disagree": 0}, "on_each_pair's_order": {"agree": 1, "disagree": 0}}, "HSE06-D3(BJ) against r²SCAN+rVV10": {"on_each_member's_sign": {"agree": 2, "disagree": 0}, "on_each_pair's_order": {"agree": 1, "disagree": 0}, "mean_difference": 0.41, "mean_absolute_difference_as_percent_of_the_mean_size": 6.5, "mean_absolute_difference_in_changes_between_members_as_percent_of_their_mean_size": 10.8}, "rev-vdW-DF2 against r²SCAN+rVV10": {"on_each_member's_sign": {"agree": 2, "disagree": 0}, "on_each_pair's_order": {"agree": 1, "disagree": 0}, "mean_difference": -0.255, "mean_absolute_difference_as_percent_of_the_mean_size": 4.0, "mean_absolute_difference_in_changes_between_members_as_percent_of_their_mean_size": 62.2}, "RPBE against r²SCAN+rVV10": {"on_each_member's_sign": {"agree": 2, "disagree": 0}, "on_each_pair's_order": {"agree": 1, "disagree": 0}, "mean_difference": -1.01, "mean_absolute_difference_as_percent_of_the_mean_size": 15.8, "mean_absolute_difference_in_changes_between_members_as_percent_of_their_mean_size": 56.8}}}, {"quantity": "the reaction energy, in eV", "methods_and_checks": ["Plane-wave PAW DFT on slabs in the DFT code, with no zero-point terms. A learned potential proposed the structures, r²SCAN+rVV10 converged them, and any other method is a single point on those. This sort of step hasn't been checked against measurements. Where 17 of our saddles' energies from the gas were set against experiments, mostly for small molecules on silicon and metals, r²SCAN+rVV10 was off by 0.38 eV on average (70% of their mean size), and too low in 16. On the same structures the error was 0.30 eV (55%) in rev-vdW-DF2, 0.28 eV (51%) in RPBE. RPBE has no dispersion term, so can put a state that dispersion binds, as it does a large adsorbed molecule, far too high. The methods' agreement is therefore also counted without it."], "members": [{"member": "strained by −3.0% in its plane", "note": "Its own record lists a doubt.", "r²SCAN+rVV10": 6.0, "HSE06-D3(BJ)": 6.56, "rev-vdW-DF2": 5.25, "RPBE": 4.37}, {"member": "none", "note": "Its own record lists a doubt.", "r²SCAN+rVV10": 6.53, "HSE06-D3(BJ)": 6.96, "rev-vdW-DF2": 6.16, "RPBE": 5.42}, {"member": "strained by +3.0% in its plane", "note": "Its own record lists a doubt.", "r²SCAN+rVV10": 6.16, "HSE06-D3(BJ)": 6.55, "rev-vdW-DF2": 6.02, "RPBE": 5.26}], "agreement": {"margin": 0.03, "all methods but RPBE": {"on_each_member's_sign": {"agree": 3, "disagree": 0}, "on_each_pair's_order": {"agree": 2, "disagree": 0, "too_close_to_tell": 1}}, "all methods": {"on_each_member's_sign": {"agree": 3, "disagree": 0}, "on_each_pair's_order": {"agree": 2, "disagree": 0, "too_close_to_tell": 1}}, "HSE06-D3(BJ) against r²SCAN+rVV10": {"on_each_member's_sign": {"agree": 3, "disagree": 0}, "on_each_pair's_order": {"agree": 2, "disagree": 0, "too_close_to_tell": 1}, "mean_difference": 0.46, "mean_absolute_difference_as_percent_of_the_mean_size": 7.4, "mean_absolute_difference_in_changes_between_members_as_percent_of_their_mean_size": 32.1}, "rev-vdW-DF2 against r²SCAN+rVV10": {"on_each_member's_sign": {"agree": 3, "disagree": 0}, "on_each_pair's_order": {"agree": 3, "disagree": 0}, "mean_difference": -0.42, "mean_absolute_difference_as_percent_of_the_mean_size": 6.7, "mean_absolute_difference_in_changes_between_members_as_percent_of_their_mean_size": 115.1}, "RPBE against r²SCAN+rVV10": {"on_each_member's_sign": {"agree": 3, "disagree": 0}, "on_each_pair's_order": {"agree": 3, "disagree": 0}, "mean_difference": -1.21, "mean_absolute_difference_as_percent_of_the_mean_size": 19.5, "mean_absolute_difference_in_changes_between_members_as_percent_of_their_mean_size": 137.7}}}]}